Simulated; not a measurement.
{"material": "amorphous SiO₂/largely crystalline HfO₂ with an oxide layer of 50% Eu and 50% La", "family": "dipole layers between amorphous silica and largely crystalline hafnia", "design": {"dopant": "La", "codopant": "Eu", "share": 50}, "added_cations_1e14_per_cm2": {"Eu": 3.63, "La": 3.63}, "method": "Learned potentials made this structure. NEP89 quenched the two films, and PET-MAD relaxed them, and then, with every mass set to 25 u, melted the middle of the stack at 5000 K, held it at 3200 K for 4.5 ps, cooled it to 1400 K in 9 ps and then to 100 K, and relaxed it. r²SCAN in VASP at 420 eV (PAW, Γ point, dipole correction) then relaxed it for up to 12 steps, towards 0.12 eV/Å. Atoms tagged 0 stayed where the potentials put them, and those tagged 2 moved as one body. A threshold shift is the vacuum step of a blank, which is the same stack with a layer of HfO₂, less this stack's. The learned potential is poor for open 4f shells, so it melted Y in place of Eu, and only the DFT relaxation tells the two apart. There Eu is trivalent, with its 4f electrons held in the core, so their levels are left out of the gap. Our DFT code has no PAW file of Eu, Gd or Yb with 4f in the core, so VASP calculated these cells. The undoped ones are our DFT code's.", "check_against_measurements": "This method missed its check: for six elements, differences between mean shifts were 0.32 V off, where 0.25 was allowed and predicting no change gives 0.44. That supports a large change's direction, and not its size. The other quantities are unchecked. No measured shift was compared for Eu.", "limits": "There is no silicon channel, gate metal or fixed charge, and the layer was put at the interface by hand. The potentials have no explicit long-range electrostatics. PET-MAD's energies favour large dipoles more than r²SCAN's do, so it probably exaggerates differences between layers. The slab's free faces can set its gap. The melt's height is fixed by an assumed volume for each oxide, which the added thickness mostly repeats.", "note": "This is one small glass. Its step scatters from glass to glass by 0.6 to 1.2 V, depending on the layer, so only the mean of many is a prediction. A state's shares are of its weight inside VASP's PAW spheres, and another division would give other shares.", "zero_of_the_shifts": "The blank only adds HfO₂ to HfO₂, which should shift nothing, yet its vacuum step lies 0.26 ± 0.05 V from that of the stack with no layer, for an unknown cause. So the zero of these shifts is unsure by about that much, and those from the blank were mostly more negative than the measured ones.", "threshold_shift_of_all_cells_V": {"mean": -0.536, "standard_error": 0.068, "cells": 127, "mean_from_the_stack_with_no_layer": -0.275}, "r2SCAN": {"vacuum_step_hafnia_less_silica_eV": -0.731, "slab_gap_eV": 4.541, "highest_filled_state_shares": {"O": 0.92, "Si": 0.0, "Hf": 0.07, "Eu": 0.01, "La": 0.01}, "lowest_empty_state_shares": {"O": 0.14, "Si": 0.0, "Hf": 0.85, "Eu": 0.0, "La": 0.0}, "threshold_shift_V": -0.687, "largest_force_left_eV_per_angstrom": 0.146, "dopants": {"Eu": {"effective_coordination_number": 5.47, "oxygen_bond_angstrom": 2.307, "share_of_its_oxygens_on_Si": 0.55, "share_of_its_oxygens_on_Hf": 0.5}, "La": {"effective_coordination_number": 4.91, "oxygen_bond_angstrom": 2.388, "share_of_its_oxygens_on_Si": 0.47, "share_of_its_oxygens_on_Hf": 0.68}}, "Si_O_Si_bridges": 39, "oxygens_on_one_Si": 18, "O_O_bonds": 0}, "structure_from_the_learned_potentials": {"cell_angstrom": [10.5, 10.5, 30.0], "elements": "O O O O O O Si O O O O O Si Si O O Si O O Si O O Si Si O O O Si O Si Si O O O O O Si O O O Si O O Si Si Si O Si Si Si Si Si O O Si Si O O O O O Si O O Si O O O O O O O Hf O Hf Hf O Hf Hf Hf O Hf O O O O O O O Hf Hf O Hf Hf O O O O Hf O O O Hf O O O O Hf O O O O O Hf O O O Hf Hf Hf O Hf O O O Hf Hf O O O O O O O O O O Hf Hf O O O Hf O Eu Eu O La O O O O O O O La La O La O Eu Eu O O", "tags": "11011101000011110100001111110101011001101010001011111001111110011000000121112121222212212121211121221121211211122111211112222122112212222121112211111111111111111111", "positions_angstrom": [[1.092, 1.765, 16.31], [1.086, 9.668, 11.161], [5.738, 10.232, 6.524], [3.147, 3.434, 16.064], [0.732, 4.332, 15.578], [6.203, 8.197, 10.658], [6.43, 6.566, 7.753], [9.447, 5.368, 17.202], [1.25, 0.537, 7.638], [0.655, 1.933, 5.517], [3.642, 8.702, 6.963], [6.142, 5.999, 9.274], [4.403, 2.739, 16.872], [5.24, 6.976, 10.215], [10.05, 1.377, 9.33], [2.679, 10.321, 13.356], [0.728, 7.141, 8.154], [2.29, 1.892, 9.664], [9.621, 7.134, 5.607], [8.644, 1.46, 8.492], [10.139, 5.967, 7.911], [3.02, 0.403, 5.844], [1.691, 3.009, 15.502], [7.202, 9.221, 11.441], [4.422, 8.268, 15.093], [6.61, 0.203, 11.148], [10.293, 7.477, 12.026], [0.197, 5.78, 16.21], [0.461, 9.756, 5.412], [3.273, 6.531, 12.354], [0.999, 1.764, 8.674], [1.568, 2.598, 13.941], [2.16, 6.698, 7.501], [0.89, 7.149, 9.754], [4.997, 2.027, 10.242], [4.944, 6.432, 7.038], [1.363, 0.512, 6.021], [7.611, 2.205, 9.571], [7.123, 8.866, 13.013], [7.773, 0.113, 8.266], [3.73, 1.094, 9.801], [8.379, 9.39, 6.095], [7.584, 1.222, 14.411], [7.14, 9.61, 7.152], [4.124, 10.233, 6.902], [3.674, 7.267, 7.673], [4.963, 1.468, 16.071], [10.28, 2.947, 6.502], [0.487, 6.323, 11.08], [8.157, 0.307, 15.686], [10.174, 9.093, 11.748], [6.551, 1.772, 10.737], [6.85, 3.76, 14.564], [0.056, 8.493, 7.558], [9.87, 8.713, 6.105], [2.561, 9.644, 11.893], [10.046, 9.689, 13.221], [8.774, 9.25, 10.915], [7.144, 7.144, 18.762], [10.13, 5.008, 11.25], [6.826, 2.542, 12.158], [9.252, 5.818, 6.555], [8.962, 2.128, 7.04], [3.079, 8.124, 12.107], [7.609, 2.702, 13.592], [9.746, 4.379, 5.911], [3.961, 7.389, 9.268], [6.796, 8.162, 7.816], [7.65, 5.815, 6.96], [4.055, 0.388, 8.395], [0.745, 3.134, 7.817], [3.578, 10.437, 10.92], [5.17, 6.722, 23.058], [8.676, 4.301, 20.798], [5.228, 0.378, 19.012], [6.422, 8.186, 17.118], [5.17, 2.838, 24.531], [6.904, 8.349, 20.468], [3.42, 4.134, 24.161], [3.605, 3.019, 20.395], [1.67, 2.839, 24.534], [6.921, 9.386, 24.159], [10.42, 0.356, 22.773], [6.92, 2.885, 22.577], [8.52, 9.618, 20.718], [5.173, 8.091, 24.529], [5.17, 0.031, 24.583], [3.968, 2.212, 18.397], [3.418, 2.884, 22.576], [8.893, 5.76, 19.32], [3.42, 9.385, 24.159], [6.991, 9.696, 18.634], [6.918, 4.135, 24.161], [10.306, 3.05, 20.494], [5.117, 1.668, 20.853], [3.109, 4.718, 19.319], [3.42, 0.357, 22.769], [6.83, 1.856, 18.932], [8.668, 6.721, 23.059], [10.424, 8.135, 22.573], [1.754, 6.982, 20.937], [8.623, 1.73, 20.928], [10.42, 9.382, 24.16], [7.222, 7.004, 15.662], [3.421, 5.607, 22.772], [10.193, 6.467, 14.828], [3.086, 7.658, 18.803], [1.67, 6.721, 23.057], [10.366, 7.209, 19.02], [1.71, 2.212, 20.699], [9.992, 2.051, 18.821], [8.671, 8.09, 24.53], [8.67, 0.032, 24.588], [6.965, 3.165, 20.485], [4.924, 6.75, 17.118], [4.76, 9.417, 17.448], [10.421, 2.882, 22.579], [8.558, 0.557, 19.143], [10.285, 8.596, 20.468], [1.666, 6.141, 19.112], [5.236, 7.017, 20.852], [5.171, 1.472, 23.058], [3.421, 8.134, 22.574], [1.67, 5.28, 24.584], [5.17, 5.281, 24.586], [3.262, 8.177, 16.749], [1.67, 1.471, 23.061], [8.672, 2.84, 24.534], [7.022, 9.637, 15.734], [5.259, 4.184, 20.662], [8.666, 5.28, 24.587], [6.919, 5.607, 22.771], [8.629, 7.018, 20.931], [6.924, 8.135, 22.574], [1.67, 8.089, 24.528], [6.923, 0.359, 22.771], [1.671, 0.03, 24.586], [3.277, 8.717, 20.545], [10.419, 4.135, 24.163], [1.518, 6.462, 16.945], [3.33, 10.411, 19.378], [10.101, 9.843, 18.762], [8.672, 1.472, 23.062], [10.418, 5.607, 22.773], [0.948, 0.211, 14.677], [8.716, 8.125, 14.423], [9.501, 9.929, 15.566], [5.338, 5.66, 15.036], [4.63, 6.179, 11.49], [1.473, 9.587, 20.73], [1.891, 5.822, 11.818], [3.457, 5.936, 13.811], [9.148, 3.099, 13.49], [5.424, 3.996, 17.0], [7.241, 4.551, 18.837], [7.777, 3.474, 16.849], [1.436, 0.605, 18.374], [8.312, 1.212, 16.984], [5.061, 10.265, 14.417], [0.274, 4.709, 19.488], [0.302, 4.335, 13.217], [5.204, 5.684, 19.068], [5.266, 9.542, 20.564], [2.006, 9.614, 16.319]]}, "structure_after_r2SCAN": {"cell_angstrom": [10.5, 10.5, 30.0], "elements": "O O O O O O Si O O O O O Si Si O O Si O O Si O O Si Si O O O Si O Si Si O O O O O Si O O O Si O O Si Si Si O Si Si Si Si Si O O Si Si O O O O O Si O O Si O O O O O O O Hf O Hf Hf O Hf Hf Hf O Hf O O O O O O O Hf Hf O Hf Hf O O O O Hf O O O Hf O O O O Hf O O O O O Hf O O O Hf Hf Hf O Hf O O O Hf Hf O O O O O O O O O O Hf Hf O O O Hf O Eu Eu O La O O O O O O O La La O La O Eu Eu O O", "tags": "11011101000011110100001111110101011001101010001011111001111110011000000121112121222212212121211121221121211211122111211112222122112212222121112211111111111111111111", "positions_angstrom": [[0.877, 1.937, 16.417], [1.004, 9.74, 11.164], [5.738, 10.232, 6.524], [2.816, 3.752, 16.214], [0.327, 4.449, 15.782], [6.186, 8.245, 10.617], [6.43, 6.566, 7.753], [9.051, 5.606, 17.288], [1.25, 0.537, 7.638], [0.655, 1.933, 5.517], [3.642, 8.702, 6.963], [6.142, 5.999, 9.274], [4.068, 2.947, 16.913], [5.244, 6.999, 10.218], [10.05, 1.373, 9.328], [2.536, 10.47, 13.319], [0.728, 7.141, 8.154], [2.294, 1.914, 9.635], [9.621, 7.134, 5.607], [8.644, 1.46, 8.492], [10.139, 5.967, 7.911], [3.02, 0.403, 5.844], [1.398, 3.23, 15.643], [7.143, 9.288, 11.421], [4.142, 8.535, 15.165], [6.623, 0.28, 11.073], [10.354, 7.499, 12.049], [-0.164, 5.936, 16.316], [0.461, 9.756, 5.412], [3.204, 6.617, 12.318], [0.999, 1.764, 8.674], [1.353, 2.853, 14.068], [2.16, 6.698, 7.501], [0.862, 7.229, 9.737], [4.977, 2.082, 10.201], [4.944, 6.432, 7.038], [1.363, 0.512, 6.021], [7.608, 2.255, 9.534], [6.974, 8.988, 12.997], [7.773, 0.113, 8.266], [3.729, 1.122, 9.788], [8.379, 9.39, 6.095], [7.265, 1.437, 14.461], [7.14, 9.61, 7.152], [4.124, 10.233, 6.902], [3.674, 7.267, 7.673], [4.513, 1.668, 16.048], [10.28, 2.947, 6.502], [0.482, 6.362, 11.038], [7.855, 0.543, 15.733], [10.129, 9.101, 11.783], [6.533, 1.853, 10.702], [6.654, 3.992, 14.516], [0.056, 8.493, 7.558], [9.87, 8.713, 6.105], [2.478, 9.728, 11.883], [9.961, 9.704, 13.248], [8.727, 9.219, 10.948], [6.765, 7.394, 18.83], [10.059, 5.091, 11.203], [6.734, 2.651, 12.117], [9.252, 5.818, 6.555], [8.962, 2.128, 7.04], [2.998, 8.214, 12.109], [7.408, 2.882, 13.599], [9.746, 4.379, 5.911], [3.961, 7.389, 9.268], [6.796, 8.162, 7.816], [7.65, 5.815, 6.96], [4.055, 0.388, 8.395], [0.745, 3.134, 7.817], [3.543, 10.487, 10.924], [4.777, 7.029, 23.097], [8.293, 4.557, 20.857], [4.864, 0.605, 19.072], [6.089, 8.411, 17.169], [4.776, 3.145, 24.57], [6.532, 8.619, 20.522], [3.026, 4.441, 24.2], [3.213, 3.244, 20.453], [1.277, 3.145, 24.573], [6.528, 9.692, 24.198], [10.027, 0.662, 22.812], [6.527, 3.191, 22.616], [8.133, 9.882, 20.792], [4.779, 8.397, 24.568], [4.776, 0.337, 24.622], [3.661, 2.447, 18.451], [3.025, 3.19, 22.616], [8.503, 6.004, 19.402], [3.027, 9.691, 24.198], [6.63, 9.941, 18.697], [6.524, 4.441, 24.2], [9.921, 3.302, 20.54], [4.73, 1.913, 20.906], [2.664, 4.924, 19.422], [3.027, 0.663, 22.809], [6.462, 2.085, 18.996], [8.275, 7.027, 23.098], [10.03, 8.442, 22.612], [1.374, 7.26, 20.985], [8.237, 2.003, 20.984], [10.027, 9.689, 24.199], [6.911, 7.219, 15.748], [3.028, 5.914, 22.811], [9.899, 6.566, 14.879], [2.782, 7.827, 18.86], [1.276, 7.027, 23.096], [9.98, 7.443, 19.086], [1.314, 2.448, 20.777], [9.592, 2.298, 18.875], [8.277, 8.396, 24.569], [8.276, 0.338, 24.627], [6.58, 3.421, 20.532], [4.597, 6.967, 17.115], [4.437, 9.619, 17.529], [10.028, 3.189, 22.618], [8.169, 0.8, 19.224], [9.895, 8.844, 20.514], [1.273, 6.384, 19.183], [4.84, 7.311, 20.928], [4.778, 1.778, 23.098], [3.028, 8.44, 22.614], [1.276, 5.587, 24.624], [4.776, 5.587, 24.625], [2.981, 8.403, 16.81], [1.277, 1.777, 23.1], [8.278, 3.146, 24.573], [6.75, 9.844, 15.798], [4.861, 4.405, 20.718], [8.273, 5.587, 24.626], [6.525, 5.913, 22.811], [8.238, 7.288, 20.984], [6.53, 8.442, 22.613], [1.276, 8.396, 24.567], [6.529, 0.665, 22.81], [1.278, 0.336, 24.626], [2.915, 8.951, 20.58], [10.026, 4.441, 24.202], [1.133, 6.643, 17.047], [2.974, 10.623, 19.398], [9.679, 10.064, 18.817], [8.279, 1.778, 23.101], [10.024, 5.913, 22.812], [0.763, 0.434, 14.671], [8.476, 8.333, 14.527], [9.229, 10.246, 15.534], [5.103, 5.821, 15.101], [4.614, 6.275, 11.527], [1.093, 9.819, 20.709], [1.903, 5.851, 11.696], [3.293, 6.068, 13.802], [8.968, 3.203, 13.54], [5.162, 4.146, 16.993], [6.869, 4.785, 18.903], [7.482, 3.67, 16.95], [1.043, 0.785, 18.451], [7.954, 1.412, 17.056], [4.802, 10.485, 14.418], [-0.116, 4.966, 19.566], [0.051, 4.594, 13.312], [4.767, 5.952, 19.137], [4.895, 9.798, 20.614], [1.679, 9.784, 16.384]]}, "run_times": ["melt and quench of 2 cells with the learned potential PET-MAD, 64 runs (164 atoms): 2,066 to 4,894 s each on 4 vCPUs (AMD EPYC, Intel Xeon).", "r²SCAN relaxation in VASP, 127 runs (164 atoms): 2,316 to 6,812 s each on 16 vCPUs (AMD EPYC, Intel Xeon).", "HSE06 single point in VASP, 4 runs (164 atoms): 1,960 to 2,099 s each on 16 vCPUs (AMD EPYC)."]}